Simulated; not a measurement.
{"formula": "Y4Ge5Si2", "space_group": "P2/m", "property": "electric field gradients and quadrupole couplings", "method": {"name": "r²SCAN", "program": "dft", "known_error": "In our tests on 74 crystals, 83 quadrupole couplings of various elements lay typically 10% from the measured ones, and within 25% four times in five, though small ones can be far off."}, "notes": ["The gradients are for atoms at rest. Vzz is the tensor's principal value of largest size. A coupling is the size of eQVzz/h, for the isotope's tabulated quadrupole moment Q (Stone, IAEA, INDC(NDS)-0833, 2021). A site's number counts its element's sites in the structure's order."], "caution": "Some of these results are doubtful; see the notes after them.", "structure": {"cell": {"a": 6.901, "b": 4.147, "c": 8.023, "beta": 92.69}, "sites": [["Y", "2m", 0.2548, 0, 0.6122], ["Y", "2m", 0.2677, 0, 0.1293], ["Ge", "1b", 0, 0.5, 0], ["Ge", "2n", 0.0576, 0.5, 0.3441], ["Ge", "2n", 0.3749, 0.5, 0.8744], ["Si", "2n", 0.4112, 0.5, 0.3726]], "relaxed_in": "r²SCAN", "starting_structure": "a calculated one from the Alexandria database"}, "values": {"sites": {"Y1": {"Vzz_1e21_V_per_m2": 1.74, "asymmetry": 0.05}, "Y2": {"Vzz_1e21_V_per_m2": 2.8, "asymmetry": 0.26}, "Ge1": {"Vzz_1e21_V_per_m2": 19.5, "asymmetry": 0.76, "Vzz_axis": "at 37° to its shortest bond (to Ge)", "isotope": "73Ge", "quadrupole_coupling_size_MHz": 92.3, "highest_NQR_line_MHz": 14.6}, "Ge2": {"Vzz_1e21_V_per_m2": -10.2, "asymmetry": 0.32, "Vzz_axis": "along b", "isotope": "73Ge", "quadrupole_coupling_size_MHz": 48.5, "highest_NQR_line_MHz": 8.02}, "Ge3": {"Vzz_1e21_V_per_m2": -11.1, "asymmetry": 0.35, "Vzz_axis": "along b", "isotope": "73Ge", "quadrupole_coupling_size_MHz": 52.4, "highest_NQR_line_MHz": 8.65}, "Si": {"Vzz_1e21_V_per_m2": -2.18, "asymmetry": 0.69}}}, "ground_state": {"method": "r²SCAN", "program": "dft", "energy_above_hull_meV_per_atom": 22, "magnetic_order": "none"}, "notes_on_the_results": {"notes": ["By Löwdin's projections, Ge1's p orbital along the axis of Vzz holds 0.68 electrons, and the two across it 1.03 each on average; Ge2's p orbital along the axis of Vzz holds 1.14 electrons, and the two across it 0.87 each on average; Ge3's p orbital along the axis of Vzz holds 1.15 electrons, and the two across it 0.87 each on average. These counts move charge from anions to cations, so they compare only between sites with like neighbours, and to about 0.03 electron. In our tests such counts followed large changes of a gradient, but not always those of about 10%.", "At Y1, Y2 and Si, a coarser mesh of k-points may change the gradient by up to a quarter, or by 0.04 × 10²¹ V/m² where it is small."]}, "run_times": {"this_property": ["r²SCAN single point with electric field gradients, 2 runs (11 atoms): 10 s (378 k-points) and 17 s (792 k-points) on 16 vCPUs (AMD EPYC).", "r²SCAN single point (11 atoms, 360 k-points): 16 s on 16 vCPUs (AMD EPYC).", "Together these used 11 vCPU-minutes."]}}